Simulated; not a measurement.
{"formula": "BaAu3Si2", "space_group": "C2/m", "property": "electric field gradients and quadrupole couplings", "method": {"name": "r²SCAN", "program": "dft", "known_error": "These runs use's own PAW data, which differ from the ground state's."}, "notes": ["The gradients are for atoms at rest. Vzz is the tensor's principal value of largest size. A coupling is the size of eQVzz/h, for the isotope's tabulated quadrupole moment Q (Stone, IAEA, INDC(NDS)-0833, 2021). A site's number counts its element's sites in the structure's order.", "Spin–orbit coupling is left out, which can move the gradients at and beside Au. In our tests it moved some heavy elements' by next to nothing, and Bi's in Bi₂Se₃ by over half."], "caution": "Some of these results are doubtful; see the notes after them.", "structure": {"cell": {"a": 12.596, "b": 4.705, "c": 4.831, "beta": 109.4}, "sites": [["Ba", "2a", 0, 0, 0], ["Au", "2d", 0, 0.5, 0.5], ["Au", "4i", 0.246, 0, 0.669], ["Si", "4i", 0.3042, 0, 0.2072]], "relaxed_in": "r²SCAN", "starting_structure": "a calculated one from the Alexandria database"}, "values": {"sites": {"Ba": {"Vzz_1e21_V_per_m2": 2.55, "asymmetry": 0.13, "isotope": "137Ba", "quadrupole_coupling_size_MHz": 14.5, "highest_NQR_line_MHz": 7.29}, "Au1": {"Vzz_1e21_V_per_m2": -57.4, "asymmetry": 0.03, "Vzz_axis": "towards a neighbouring Si", "isotope": "197Au", "quadrupole_coupling_size_MHz": 759, "highest_NQR_line_MHz": 379}, "Au2": {"Vzz_1e21_V_per_m2": 30.9, "asymmetry": 0.33, "Vzz_axis": "at 75° to its shortest bond (to Si)", "isotope": "197Au", "quadrupole_coupling_size_MHz": 409, "highest_NQR_line_MHz": 208}, "Si": {"Vzz_1e21_V_per_m2": 3.7, "asymmetry": 0.42}}}, "ground_state": {"method": "r²SCAN", "program": "dft", "energy_above_hull_meV_per_atom": 16, "magnetic_order": "none"}, "notes_on_the_results": {"notes": ["By Löwdin's projections in the DFT code, Au1's d orbitals hold 9.63 electrons, and dxy + dx²−y² − (dxz + dyz)/2 − dz² is +0.15, with z along the axis of Vzz; Au2's d orbitals hold 9.56 electrons, and dxy + dx²−y² − (dxz + dyz)/2 − dz² is −0.16, with z along the axis of Vzz. These counts move charge from anions to cations, so they compare only between sites with like neighbours, and to about 0.03 electron. A positive imbalance makes Vzz more positive, but uneven p orbitals, which aren't counted, often outweigh it.", "The gradient at Au1 and Au2 is less sure than the known error says. Those of linear gold(I) were 11 to 38% too small, and those of square-planar gold(III) up to 1.9 mm/s off, most of all where the measured one is near zero.", "At Ba and Si, a coarser mesh of k-points may change the gradient by up to a quarter, or by 0.04 × 10²¹ V/m² where it is small."]}, "run_times": {"this_property": ["r²SCAN single point with electric field gradients (6 atoms, 3,087 k-points): 5.2 min on 4 vCPUs (Intel Xeon).", "r²SCAN single point with electric field gradients on a coarser k-mesh as a check (6 atoms, 1,620 k-points): 76 s on 4 vCPUs (Intel Xeon).", "r²SCAN single point (6 atoms, 750 k-points): 38 s on 4 vCPUs (AMD EPYC).", "Together these used 28 vCPU-minutes."]}}